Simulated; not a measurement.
{"formula": "La4AlSn8", "space_group": "Pmm2", "property": "plasma frequency and Fermi velocity", "method": {"name": "r²SCAN", "program": "The DFT code and BoltzTraP2 26.3.1", "known_error": "In our tests on 28 metals, its plasma frequencies missed the measured ones by 13% in the median and were mostly too high, most of all in the magnets Fe and FeSn, at 1.7 and 2.6 times the measured."}, "notes": ["BoltzTraP2 interpolated the bands from 4746 irreducible k-points. The sums over the Fermi surface are at 300 K, without spin–orbit coupling. The plasma frequency is Drude's, unscreened. All electrons are taken to have one mean free path λ, which isn't calculated. Correlations that make electrons heavier are left out."], "values": {"plasma_frequency_eV": 2.74, "rms_fermi_velocity_1e5_m_per_s": 5.29, "resistivity_times_mean_free_path_1e-16_ohm_m2": 37.8, "lowest_plasma_frequency_eV": 1.08, "highest_plasma_frequency_eV": 3.49, "resistivity_times_mean_free_path_along_best_axis_1e-16_ohm_m2": 23.0, "resistivity_times_mean_free_path_along_worst_axis_1e-16_ohm_m2": 173}, "structure": {"cell": {"a": 4.483, "b": 4.635, "c": 18.165}, "sites": [["La", "1a", 0, 0, 0], ["La", "1b", 0, 0.5, 0.4884], ["La", "1c", 0.5, 0, 0.2048], ["La", "1d", 0.5, 0.5, 0.7012], ["Al", "1a", 0, 0, 0.7711], ["Sn", "1a", 0, 0, 0.3503], ["Sn", "1a", 0, 0, 0.6275], ["Sn", "1b", 0, 0.5, 0.1569], ["Sn", "1b", 0, 0.5, 0.8574], ["Sn", "1c", 0.5, 0, 0.5217], ["Sn", "1c", 0.5, 0, 0.8585], ["Sn", "1d", 0.5, 0.5, 0.0522], ["Sn", "1d", 0.5, 0.5, 0.3432]], "relaxed_in": "r²SCAN", "starting_structure": "a calculated one from the Alexandria database"}, "ground_state": {"method": "r²SCAN", "program": "dft", "energy_above_hull_meV_per_atom": 17, "magnetic_order": "none"}, "notes_on_the_results": {"notes": ["The plasma frequency is 3.49 eV along a, 3.02 along b and 1.08 along c, with a root mean square of 2.74. On their own k-mesh, these sums have 0.30 states per eV and atom at the Fermi level.", "The resistivity times λ is 23.0 × 10⁻¹⁶ Ω m² along a, 33.1 along b and 173 along c, with a harmonic mean of 37.8."]}, "run_times": {"this_property": ["r²SCAN single point with band energies, 13 runs (13 atoms, 140 k-points): from 20 s (bands at 48 k-points) to 3.7 min (bands at 1,582 k-points) on 16 vCPUs, summing to 21 min.", "BoltzTraP2, band interpolation and Boltzmann transport, 5 runs (13 atoms): from 2 s (7 bands, 48 irreducible k-points) to 21 s (9 bands, 1,740 irreducible k-points) on 4 vCPUs (AMD EPYC), summing to 37 s.", "BoltzTraP2, band interpolation and Boltzmann transport (13 atoms, 9 bands, 4,746 irreducible k-points): 73 s on 32 vCPUs (AMD EPYC).", "Together these used 6.2 vCPU-hours."]}}